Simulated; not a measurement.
{"material": "amorphous SiO₂/largely crystalline HfO₂ with an oxide layer of 75% Zr and 25% Lu", "family": "dipole layers between amorphous silica and largely crystalline hafnia", "design": {"dopant": "Zr", "codopant": "Lu", "share": 25}, "added_cations_1e14_per_cm2": {"Lu": 1.81, "Zr": 5.44}, "method": "Learned potentials made this structure. NEP89 quenched the two films, and PET-MAD relaxed them, and then, with every mass set to 25 u, melted the middle of the stack at 5000 K, held it at 3200 K for 4.5 ps, cooled it to 1400 K in 9 ps and then to 100 K, and relaxed it. r²SCAN at 500 eV (PAW, Γ point, dipole correction) then relaxed it for up to 12 steps, towards 0.12 eV/Å. Atoms tagged 0 stayed where the potentials put them, and those tagged 2 moved as one body. The undoped stacks' and crystalline oxides' values were calculated beforehand in the DFT code, with the same PAW files. A threshold shift is the vacuum step of a blank, which is the same stack with a layer of HfO₂, less this stack's.", "check_against_measurements": "This method missed its check: for six elements, differences between mean shifts were 0.32 V off, where 0.25 was allowed and predicting no change gives 0.44. That supports a large change's direction, and not its size. The other quantities are unchecked. No measured shift was compared for Lu. No measured shift was compared for Zr.", "limits": "There is no silicon channel, gate metal or fixed charge, and the layer was put at the interface by hand. The potentials have no explicit long-range electrostatics. PET-MAD's energies favour large dipoles more than r²SCAN's do, so it probably exaggerates differences between layers. The slab's free faces can set its gap. The melt's height is fixed by an assumed volume for each oxide, which the added thickness mostly repeats.", "note": "This is one small glass. Its step scatters from glass to glass by 0.6 to 1.2 V, depending on the layer, so only the mean of many is a prediction. A state's shares are as the DFT code divides it among the atoms, and another division would give other shares.", "zero_of_the_shifts": "The blank only adds HfO₂ to HfO₂, which should shift nothing, yet its vacuum step lies 0.26 ± 0.05 V from that of the stack with no layer, for an unknown cause. So the zero of these shifts is unsure by about that much, and those from the blank were mostly more negative than the measured ones. This layer's mean shift is negative from the blank and positive from the stack with no layer, so the calculation doesn't show which way it moves a threshold.", "threshold_shift_of_all_cells_V": {"mean": -0.093, "standard_error": 0.061, "cells": 127, "mean_from_the_stack_with_no_layer": 0.165}, "r2SCAN": {"vacuum_step_hafnia_less_silica_eV": -1.081, "slab_gap_eV": 4.051, "highest_filled_state_shares": {"O": 0.96, "Si": 0.0, "Hf": 0.04, "Zr": 0.0, "Lu": 0.0}, "lowest_empty_state_shares": {"O": 0.37, "Si": 0.01, "Hf": 0.11, "Zr": 0.43, "Lu": 0.06}, "threshold_shift_V": -0.341, "largest_force_left_eV_per_angstrom": 0.213, "dopants": {"Lu": {"effective_coordination_number": 4.98, "oxygen_bond_angstrom": 2.216, "share_of_its_oxygens_on_Si": 0.55, "share_of_its_oxygens_on_Hf": 0.55}, "Zr": {"effective_coordination_number": 5.23, "oxygen_bond_angstrom": 2.075, "share_of_its_oxygens_on_Si": 0.46, "share_of_its_oxygens_on_Hf": 0.46}}, "Si_O_Si_bridges": 38, "oxygens_on_one_Si": 20, "O_O_bonds": 0}, "structure_from_the_learned_potentials": {"cell_angstrom": [10.5, 10.5, 29.0], "elements": "O O Si O O O O O O Si Si O Si Si Si O O O Si O O O Si O O O Si Si O O Si O O O Si O Si O O Si O O O O O Si O Si O Si Si O O Si Si Si O O O O O Si O O O O Si Si O O O O Hf Hf O Hf O O Hf O Hf O O Hf Hf O Hf O Hf O O O O O O Hf O O O O O Hf O Hf O O Hf Hf O O Hf O O O O O O O O O Hf O O O O Hf O O Hf Hf Hf O O Hf O Hf Hf O O O O O Hf O O Zr O O O O O Zr Lu O O O O O O Zr O O Lu Zr Zr O Zr", "tags": "10000100011111010100010000011110100100011101110110011100100100010010101011121212111122212122221111112211112121212221212212112212111122222222112211111111111111111111111", "positions_angstrom": [[5.484, 4.34, 10.163], [2.27, 1.735, 8.376], [4.449, 5.534, 6.178], [8.019, 7.15, 5.186], [8.524, 3.012, 6.41], [10.255, 7.23, 10.154], [5.318, 6.712, 5.437], [0.569, 9.319, 8.626], [6.514, 10.289, 7.676], [2.927, 0.766, 9.54], [2.758, 6.128, 12.245], [5.905, 9.093, 9.867], [7.692, 2.675, 15.464], [0.58, 1.168, 11.625], [6.81, 8.898, 8.493], [6.157, 9.457, 14.483], [5.598, 1.404, 5.813], [8.345, 8.974, 9.152], [6.651, 0.181, 6.078], [6.735, 7.722, 7.383], [9.37, 0.597, 7.829], [10.365, 7.149, 15.188], [8.494, 4.187, 7.523], [1.124, 5.967, 8.301], [9.398, 8.479, 6.876], [2.342, 7.92, 7.154], [1.857, 1.486, 6.788], [9.652, 3.559, 10.174], [4.422, 0.912, 10.142], [4.147, 6.787, 12.65], [7.552, 8.591, 14.39], [7.057, 4.287, 8.223], [10.254, 3.162, 20.186], [2.818, 5.676, 6.084], [5.484, 4.293, 8.568], [0.906, 1.872, 13.103], [4.62, 2.615, 6.31], [8.17, 0.663, 5.641], [8.886, 5.684, 7.106], [6.809, 4.636, 11.089], [2.24, 6.39, 10.711], [5.328, 4.58, 14.957], [1.88, 10.378, 6.556], [2.608, 4.539, 12.533], [10.19, 2.139, 10.7], [0.858, 6.088, 9.908], [4.791, 5.529, 7.773], [0.28, 6.287, 13.877], [7.265, 6.175, 10.903], [1.972, 9.331, 7.789], [1.638, 6.504, 6.834], [8.162, 3.762, 10.802], [0.298, 4.738, 14.447], [5.525, 3.543, 13.771], [9.27, 1.555, 6.506], [6.573, 7.714, 5.764], [6.241, 4.274, 12.544], [0.367, 1.914, 6.229], [4.869, 4.063, 5.578], [6.328, 0.617, 11.844], [4.868, 2.918, 7.912], [9.285, 6.987, 6.224], [3.149, 9.836, 8.781], [9.583, 7.271, 17.558], [9.59, 3.572, 8.551], [6.321, 9.27, 5.291], [5.305, 10.244, 10.917], [9.541, 9.507, 8.132], [1.911, 0.764, 10.806], [3.066, 2.214, 5.991], [0.239, 4.7, 10.528], [0.346, 6.641, 5.833], [5.106, 5.278, 19.599], [8.424, 3.933, 19.625], [9.923, 5.699, 20.058], [3.157, 0.644, 22.277], [1.729, 3.05, 18.58], [8.407, 9.735, 21.798], [4.708, 9.242, 19.595], [6.655, 7.33, 23.812], [6.032, 1.816, 18.406], [3.142, 5.349, 20.184], [7.801, 4.287, 15.612], [1.213, 4.661, 19.653], [10.156, 5.891, 22.288], [3.153, 4.517, 23.762], [8.41, 3.226, 23.385], [2.755, 4.656, 15.455], [4.908, 8.478, 23.383], [6.308, 0.367, 19.831], [1.408, 7.007, 21.996], [4.905, 1.762, 21.992], [4.907, 7.009, 21.994], [3.154, 9.768, 23.745], [4.686, 4.89, 17.662], [8.462, 10.168, 19.517], [2.223, 2.161, 15.841], [4.897, 7.198, 18.927], [6.608, 2.325, 14.23], [4.496, 7.142, 16.065], [10.155, 7.329, 23.811], [3.157, 5.89, 22.289], [10.289, 0.563, 20.175], [3.157, 7.165, 17.678], [7.208, 8.585, 19.298], [9.931, 8.582, 19.782], [6.656, 5.894, 22.286], [10.042, 0.507, 14.162], [10.16, 2.077, 23.805], [9.342, 10.238, 17.707], [8.407, 8.481, 23.383], [6.985, 5.818, 20.233], [8.412, 4.486, 21.806], [1.411, 1.761, 21.986], [1.402, 9.733, 21.798], [1.398, 0.404, 18.129], [6.659, 9.773, 23.755], [9.672, 3.855, 17.892], [4.912, 9.734, 21.799], [10.161, 4.519, 23.763], [1.378, 9.607, 19.722], [3.157, 2.074, 23.812], [6.29, 3.493, 19.407], [1.865, 8.54, 16.932], [4.902, 4.483, 21.806], [4.906, 3.226, 23.387], [2.735, 8.175, 19.463], [6.657, 4.52, 23.757], [8.517, 7.109, 19.254], [6.144, 5.824, 16.254], [10.347, 8.812, 16.493], [3.186, 0.099, 20.215], [8.405, 7.01, 21.994], [10.159, 0.642, 22.279], [6.657, 2.08, 23.808], [1.407, 8.477, 23.383], [6.657, 0.644, 22.28], [3.159, 7.327, 23.814], [10.156, 9.771, 23.754], [8.408, 1.761, 21.992], [8.309, 1.877, 19.078], [4.303, 9.792, 17.769], [1.409, 3.226, 23.384], [1.407, 4.482, 21.803], [7.583, 5.735, 17.801], [3.035, 3.653, 17.087], [3.708, 10.26, 14.798], [10.192, 10.435, 12.216], [4.22, 1.96, 17.537], [1.696, 6.869, 13.315], [8.851, 9.447, 14.991], [5.219, 0.602, 13.555], [4.26, 8.192, 14.165], [9.096, 1.992, 15.054], [7.014, 1.949, 16.729], [4.419, 9.682, 12.212], [7.255, 7.196, 15.204], [7.834, 8.483, 12.812], [4.245, 2.533, 13.566], [2.839, 0.281, 16.579], [1.894, 5.591, 17.888], [9.634, 6.389, 12.748], [9.462, 5.406, 16.418], [2.012, 3.486, 14.082], [10.433, 1.895, 18.544], [0.853, 10.316, 15.391], [8.696, 7.412, 11.388]]}, "structure_after_r2SCAN": {"cell_angstrom": [10.5, 10.5, 29.0], "elements": "O O Si O O O O O O Si Si O Si Si Si O O O Si O O O Si O O O Si Si O O Si O O O Si O Si O O Si O O O O O Si O Si O Si Si O O Si Si Si O O O O O Si O O O O Si Si O O O O Hf Hf O Hf O O Hf O Hf O O Hf Hf O Hf O Hf O O O O O O Hf O O O O O Hf O Hf O O Hf Hf O O Hf O O O O O O O O O Hf O O O O Hf O O Hf Hf Hf O O Hf O Hf Hf O O O O O Hf O O Zr O O O O O Zr Lu O O O O O O Zr O O Lu Zr Zr O Zr", "tags": "10000100011111010100010000011110100100011101110110011100100100010010101011121212111122212122221111112211112121212221212212112212111122222222112211111111111111111111111", "positions_angstrom": [[5.525, 4.36, 10.166], [2.27, 1.735, 8.376], [4.449, 5.534, 6.178], [8.019, 7.15, 5.186], [8.524, 3.012, 6.41], [10.434, 7.308, 10.218], [5.318, 6.712, 5.437], [0.569, 9.319, 8.626], [6.514, 10.289, 7.676], [2.977, 0.777, 9.511], [2.916, 6.168, 12.085], [5.906, 9.079, 9.845], [7.938, 2.694, 15.295], [0.663, 1.196, 11.576], [6.81, 8.898, 8.493], [6.449, 9.667, 14.408], [5.598, 1.404, 5.813], [8.354, 8.963, 9.149], [6.651, 0.181, 6.078], [6.735, 7.722, 7.383], [9.37, 0.597, 7.829], [10.688, 7.12, 15.073], [8.494, 4.187, 7.523], [1.124, 5.967, 8.301], [9.398, 8.479, 6.876], [2.342, 7.92, 7.154], [1.857, 1.486, 6.788], [9.704, 3.603, 10.172], [4.485, 0.935, 10.066], [4.245, 6.881, 12.595], [7.768, 8.709, 14.239], [7.057, 4.287, 8.223], [10.623, 3.129, 19.966], [2.818, 5.676, 6.084], [5.484, 4.293, 8.568], [1.072, 1.89, 13.024], [4.62, 2.615, 6.31], [8.17, 0.663, 5.641], [8.886, 5.684, 7.106], [6.88, 4.72, 11.035], [2.444, 6.37, 10.526], [5.455, 4.563, 14.988], [1.88, 10.378, 6.556], [2.851, 4.565, 12.337], [10.274, 2.188, 10.677], [0.965, 6.118, 9.904], [4.791, 5.529, 7.773], [0.371, 6.29, 13.692], [7.337, 6.239, 10.734], [1.972, 9.331, 7.789], [1.638, 6.504, 6.834], [8.219, 3.81, 10.808], [0.412, 4.716, 14.178], [5.698, 3.639, 13.714], [9.27, 1.555, 6.506], [6.573, 7.714, 5.764], [6.357, 4.487, 12.537], [0.367, 1.914, 6.229], [4.869, 4.063, 5.578], [6.458, 0.693, 11.683], [4.868, 2.918, 7.912], [9.285, 6.987, 6.224], [3.149, 9.836, 8.781], [9.768, 7.241, 17.355], [9.59, 3.572, 8.551], [6.321, 9.27, 5.291], [5.385, 10.295, 10.85], [9.541, 9.507, 8.132], [1.991, 0.769, 10.781], [3.066, 2.214, 5.991], [0.289, 4.754, 10.524], [0.346, 6.641, 5.833], [5.534, 5.245, 19.39], [8.756, 3.834, 19.429], [10.322, 5.69, 19.847], [3.581, 0.609, 22.051], [2.061, 3.077, 18.302], [8.83, 9.701, 21.572], [5.266, 9.258, 19.46], [7.079, 7.296, 23.585], [6.292, 1.638, 18.17], [3.542, 5.411, 19.918], [8.013, 4.304, 15.441], [1.563, 4.616, 19.471], [10.58, 5.857, 22.062], [3.576, 4.483, 23.536], [8.834, 3.192, 23.158], [2.832, 4.82, 15.192], [5.332, 8.444, 23.156], [6.815, 0.418, 19.818], [1.832, 6.973, 21.77], [5.329, 1.728, 21.765], [5.331, 6.975, 21.767], [3.578, 9.733, 23.519], [4.856, 5.092, 17.492], [8.881, 10.18, 19.355], [2.477, 2.275, 15.63], [5.4, 7.221, 18.72], [6.823, 2.419, 14.068], [4.67, 7.288, 16.003], [10.579, 7.295, 23.585], [3.58, 5.856, 22.062], [10.746, 0.535, 19.944], [3.511, 7.079, 17.722], [7.574, 8.608, 19.175], [10.313, 8.571, 19.54], [7.08, 5.859, 22.059], [10.316, 0.468, 14.125], [10.584, 2.043, 23.579], [9.778, 10.307, 17.525], [8.83, 8.447, 23.157], [7.419, 5.738, 20.02], [8.835, 4.451, 21.579], [1.834, 1.727, 21.76], [1.826, 9.699, 21.572], [1.876, 0.498, 17.914], [7.083, 9.739, 23.528], [9.942, 3.84, 17.691], [5.336, 9.7, 21.573], [10.585, 4.485, 23.536], [1.857, 9.591, 19.414], [3.58, 2.039, 23.585], [6.577, 3.442, 19.095], [2.012, 8.463, 17.31], [5.326, 4.449, 21.58], [5.33, 3.192, 23.16], [3.369, 8.243, 19.434], [7.081, 4.486, 23.53], [8.879, 7.104, 19.109], [6.363, 5.938, 16.128], [10.703, 8.777, 16.418], [3.604, 0.159, 19.994], [8.829, 6.976, 21.768], [10.582, 0.608, 22.052], [7.08, 2.046, 23.581], [1.831, 8.443, 23.156], [7.08, 0.61, 22.053], [3.583, 7.293, 23.588], [10.58, 9.737, 23.527], [8.832, 1.727, 21.765], [8.685, 1.832, 18.867], [5.118, 10.303, 17.763], [1.833, 3.192, 23.158], [1.831, 4.448, 21.577], [7.779, 5.782, 17.575], [3.281, 3.873, 16.808], [4.027, 10.364, 14.769], [10.302, 10.457, 12.167], [4.547, 2.218, 17.217], [1.704, 6.846, 12.982], [9.111, 9.417, 14.864], [5.457, 0.723, 13.444], [4.587, 8.304, 14.075], [9.341, 2.002, 14.913], [7.28, 1.892, 16.526], [4.569, 9.757, 12.188], [7.335, 7.295, 14.954], [7.925, 8.634, 12.64], [4.443, 2.617, 13.456], [3.341, 0.647, 16.493], [2.142, 5.576, 17.722], [9.576, 6.463, 12.743], [9.69, 5.38, 16.248], [2.167, 3.547, 13.858], [10.803, 1.871, 18.313], [1.18, 10.199, 15.248], [8.765, 7.473, 11.29]]}, "run_times": ["melt and quench of 2 cells with the learned potential PET-MAD, 64 runs (167 atoms): 2,313 to 8,141 s each on 4 vCPUs (AMD EPYC, Intel Xeon).", "r²SCAN relaxation, 128 runs (167 atoms): 123 to 738 s each on 16 vCPUs (AMD EPYC, Intel Xeon).", "HSE06 single point, 4 runs (167 atoms): 659 to 696 s each on 16 vCPUs (AMD EPYC)."]}